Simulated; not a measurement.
{"formula": "MnRu3Ga2", "space_group": "Cmmm", "property": "electric field gradients and quadrupole couplings", "method": {"name": "r²SCAN", "program": "dft", "known_error": "In our tests on 74 crystals, none a known magnet or with a U, 83 quadrupole couplings lay typically 10% from the measured ones, but small ones can be far off, and in four salts with nearly degenerate d orbitals Fe's Mössbauer splittings were mostly 1.6 to 3 times too large."}, "notes": ["The gradients are for atoms at rest. Vzz is the tensor's principal value of largest size. A coupling is the size of eQVzz/h, for the isotope's tabulated quadrupole moment Q (Stone, IAEA, INDC(NDS)-0833, 2021). A site's number counts its element's sites in the structure's order.", "The gradients are those of the magnetic state, whose order, uneven filling of the orbitals or slight distortion can give a site a gradient or an asymmetry that the structure's symmetry forbids. Where it makes a site's atoms differ, the largest is given. An NQR line leaves out the hyperfine field of that order, which would split it.", "The remaining notes are on the crystal's structure and ground state.", "r²SCAN can give a metal moments that are too large, or that the real one lacks, and can choose the wrong order."], "caution": "Some of these results are doubtful; see the notes after them.", "structure": {"cell": {"a": 4.224, "b": 12.635, "c": 3.017}, "sites": [["Mn", "2a", 0, 0, 0], ["Ru", "2c", 0.5, 0, 0.5], ["Ru", "4j", 0, 0.1671, 0.5], ["Ga", "4i", 0, 0.3376, 0]], "relaxed_in": "r²SCAN", "starting_structure": "a calculated one from the Alexandria database"}, "values": {"sites": {"Mn": {"Vzz_1e21_V_per_m2": -0.95, "asymmetry": 0.08, "isotope": "55Mn", "quadrupole_coupling_size_MHz": 7.62, "highest_NQR_line_MHz": 2.28}, "Ru1": {"Vzz_1e21_V_per_m2": -4.04, "asymmetry": 0.93, "isotope": "101Ru", "quadrupole_coupling_size_MHz": 44.9, "highest_NQR_line_MHz": 12.0}, "Ru2": {"Vzz_1e21_V_per_m2": -3.24, "asymmetry": 0.5, "isotope": "101Ru", "quadrupole_coupling_size_MHz": 36.0, "highest_NQR_line_MHz": 10.4}, "Ga": {"Vzz_1e21_V_per_m2": 0.94, "asymmetry": 0.32, "Vzz_axis": "along c", "isotope": "69Ga", "quadrupole_coupling_size_MHz": 3.9, "highest_NQR_line_MHz": 1.98}}}, "ground_state": {"method": "r²SCAN", "program": "dft", "energy_above_hull_meV_per_atom": 20, "magnetic_order": "ferromagnetic", "kind_of_order_is_decided_in_this_method": false}, "notes_on_the_results": {"notes": ["By Löwdin's projections, Ga's p orbital along the axis of Vzz holds 0.73 electrons, and the two across it 0.79 each on average. These counts move charge from anions to cations, so they compare only between sites with like neighbours, and to about 0.03 electron. In our tests an imbalance of under 0.2 electron followed the gradient poorly.", "At Mn, Ru1 and Ru2, a coarser mesh of k-points may change the gradient by up to a quarter, or by 0.04 × 10²¹ V/m² where it is small.", "Where the asymmetry is near 1, Vzz's sign and axis say little.", "The remaining notes are on the crystal's structure and ground state.", "The magnetic order is undecided, since the lowest states are too close to rank with confidence."]}, "run_times": {"this_property": ["r²SCAN single point with electric field gradients, 2 runs (6 atoms, spin-polarised): 61 s (2,304 k-points) and 1.8 min (5,100 k-points) on 16 vCPUs (AMD EPYC).", "r²SCAN single point (6 atoms, 1,080 k-points, spin-polarised): 1.7 min on 4 vCPUs (AMD EPYC).", "Together these used 51 vCPU-minutes."]}}